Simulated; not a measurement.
{"property": "formation energy and charge levels of a defect in a 2D semiconductor or insulator", "host": "monolayer PdSe₂ (pentagonal)", "formula": "PdSe2", "defect": "Co on a site of Se", "symbol": "Co_Se", "series": ["Atoms on a site of Se, in monolayer PdSe₂, with what is put in changing", "Monolayers with Co on the site of an anion, with the host changing"], "method": "Plane-wave PAW DFT in our DFT code, on a free-standing monolayer that repeats only in its plane, with no symmetry and no vibrations. r²SCAN+rVV10 made 92 rough relaxations in a cell of 48 sites at one k-point, from different sites, remade bonds, random moves and net spins, and from the lowest neutral shapes among 120 relaxations in a learned potential. The search had no starts from the learned potential PET-MAD. In 3,051 other cases its starts gave a neutral form over 0.1 eV (4% of a typical gap) below the other first starts' in 1.0%, and such a form of another defect in 2.4%. That test covered only neutral states. r²SCAN+rVV10 relaxed the lowest few at each charge in the main cell of 72 sites at Γ, and HSE06, which has no dispersion here, relaxed the lowest few of those, and each charge's shape at the next. r²SCAN+rVV10 also tried HSE06's lowest. rev-vdW-DF2 relaxed only r²SCAN+rVV10's lowest, or failing that HSE06's. Each of these three functionals has its own lattice, which is held. Forces were brought under 0.025 eV/Å. The charges from −2 to +2 were tried. The screened hybrid is a single point on HSE06's structure. It is r²SCAN with a share of exact exchange that follows the sheet's calculated screening, from 7% at short range to 100% at long range. Spin–orbit coupling is only in the values that name it, which are single points with any moment along the normal. Each listed charge's lowest state in the main cell was tested by our DFT code's search for lower electronic states. A charged cell is corrected to a lone defect by our own form of the dielectric-slab correction (after Komsa and others, Phys. Rev. X 4, 031044), with r²SCAN+rVV10's static polarisabilities and the far atoms' potentials.", "lab_check_and_known_error": "This kind missed its lab check for levels, sites and ionisation energies, and passed it for the type of doping. The levels were measured by tunnelling in Mo and W dichalcogenides on substrates, while these sheets are free, and are themselves uncertain by 0.1 to 0.35 eV. With spin–orbit shifts added, HSE06's one-electron levels missed 21 measured depths by 0.30 eV on average (14% of the gap, against a mark of 10%), mostly by being shallower, and ordered 87% of clearly different pairs rightly. Its charge transition levels missed 12 by 0.29 eV (15%), the screened hybrid's by 0.27 (14%), and both ordered only 55% rightly. HSE06 had the measured type of doping in 24 of 26 cases, and the site, shape or spin in 10 of 14, some of them measured on thicker crystals, and two hosts' ionisation energies missed by 3% on average. Before doubtful measurements were set aside those were 25 of 29, 10 of 15 and, for three hosts, 6%. No formation energy was checked against a measurement. In r²SCAN+rVV10, and mostly in Mo and W dichalcogenides, a cell about twice as large moved formation energies and levels by 0.02 eV on average (under 1% of the mean energy or gap), though a shallow carrier's can move by 0.2. In that functional VASP repeated 49 formation energies to 0.02 eV on average (0.7% of their mean size), and 99 levels to under 0.01 eV (0.3% of the gap). In 59 cases from across this kind, a search with three times the starts found an HSE06 state that was over 0.1 eV lower (4% of a typical gap) at 10 of 195 charges, by up to 0.85 eV, though at none in a Mo or W dichalcogenide.", "definitions": "A defect counts as named while its guests stay near their sites and no other atom leaves its own by most of a bond. Other defects of the same atoms, such as swaps, weren't searched in full. Charge transition levels are thermodynamic, between the lowest shapes and spins found at each charge, and include the weakly screened energy of charging a sheet in vacuum. Of the band gaps, only the screened hybrid's and G₀W₀'s have that energy too, so a level just beyond another method's edge (a negative depth) can be inside a free sheet's gap. The screened hybrid's depths can be a few tenths of an eV too large, as its gap is mostly wider than G₀W₀'s and lacks spin–orbit coupling. A substrate or a dielectric would narrow the gap, and make donors and acceptors shallower. A carrier spreads over the cell if its mean weight on the outer half of the atoms is over 60% of that on all. A charge that is only such a carrier isn't counted, and a method that doesn't hold a charge has no value for its levels. A defect that is positive at mid-gap acts as a donor, and one that is negative as an acceptor, while a neutral one may still be a deep trap. There two charges are given where a level lies within 0.1 eV, and a neutral defect's spread carrier counts as given up. The screening length is 2π times the in-plane polarisability. One-electron levels are Kohn–Sham eigenvalues above that method's valence band, aligned by the far atoms with no charge correction. They're among the ten bands on either side of the last filled one, less those that spread over the cell. Without spin or spin–orbit coupling each holds two electrons. HSE06's solid reservoirs have r²SCAN+rVV10's cells, which are scaled to its own minimum unless they hold layers, chains or molecules. In a limit that is rich in one of the host's elements, the monolayer sets the other's, and no further compound is considered. A method in which the monolayer is unstable against its elements has no such limits. Heights count from the bent sheet, and nearest atoms are in Å from the defect's middle, with z along the normal. Moments are Hirshfeld's. A small v is a vacancy.", "notes": ["HSE06 suits metals poorly, so its formation energies that rest on metallic Pd are less sure, though the levels don't rest on that. In HSE06, r²SCAN+rVV10 and rev-vdW-DF2 that metal has a cohesion of about 3.0, 4.4 and 4.0 eV an atom.", "The functionals differ over magnetic metals, and HSE06 suits them least, so formation energies from metallic Co are less sure, though the levels don't rest on that. In HSE06, r²SCAN+rVV10 and rev-vdW-DF2 that metal has 2.0, 1.7 and 1.6 μB, and a cohesion of 3.2, 4.9 and 5.2 eV an atom.", "At the charge +2, HSE06 didn't hold a further hole at the defect.", "In HSE06 the level to the charge -2 lies well inside the conduction band, and isn't listed."], "host_values": {"lattice_constants_Å": {"HSE06": [5.681, 5.846], "r²SCAN+rVV10": [5.642, 5.846], "rev-vdW-DF2": [5.678, 5.882]}, "bonds_in_HSE06_Å": {"Se–Se": [2.37], "Pd–Se": [2.43, 2.44]}, "band_gap_eV": {"HSE06": 2.21, "screened hybrid": 2.8, "r²SCAN+rVV10": 1.61, "rev-vdW-DF2": 1.39, "r²SCAN+rVV10 with spin–orbit coupling": 1.6, "G₀W₀ from r²SCAN, on HSE06's structure": 2.54}, "valence_band_from_the_vacuum_eV": {"HSE06": -5.97, "screened hybrid": -6.3, "r²SCAN+rVV10": -5.61, "rev-vdW-DF2": -5.6, "r²SCAN+rVV10 with spin–orbit coupling": -5.61}, "static_screening_length_in_r²SCAN+rVV10_Å": 28.5, "formation_energy_eV_per_formula_unit": {"HSE06": -1.3, "r²SCAN+rVV10": -0.51, "rev-vdW-DF2": -0.38}}, "formation_energy_when_neutral_eV": {"from hcp Co and solid Se (P3_121)": {"HSE06": 2.37, "r²SCAN+rVV10": 2.97, "rev-vdW-DF2": 3.24}, "on the two limits": "They are lower bounds, since a guest's own compounds with the host's elements may form first, which can raise them by several eV.", "Se-rich, with Co from hcp Co": {"HSE06": 2.37, "r²SCAN+rVV10": 2.97, "rev-vdW-DF2": 3.24}, "Pd-rich, with Co from hcp Co": {"HSE06": 1.72, "r²SCAN+rVV10": 2.72, "rev-vdW-DF2": 3.05}}, "charge_with_the_Fermi_level_at_mid_gap": {"HSE06": "0", "screened hybrid": "0", "r²SCAN+rVV10": "0", "rev-vdW-DF2": "0"}, "charges_stable_within_the_gap": {"HSE06": [1, 0, -1], "screened hybrid": [1, 0, -1]}, "charge_transition_levels": [{"transition": "(+1/0)", "from_the_vacuum_eV": {"HSE06": -5.77, "screened hybrid": -5.75, "r²SCAN+rVV10": -5.64, "rev-vdW-DF2": -5.6, "r²SCAN+rVV10 with spin–orbit coupling": -5.64}, "above_the_valence_band_eV": {"HSE06": 0.2, "screened hybrid": 0.55, "r²SCAN+rVV10": -0.03, "rev-vdW-DF2": 0.0, "r²SCAN+rVV10 with spin–orbit coupling": -0.04}, "below_the_conduction_band_eV": {"HSE06": 2.01, "screened hybrid": 2.26, "r²SCAN+rVV10": 1.64, "rev-vdW-DF2": 1.39, "r²SCAN+rVV10 with spin–orbit coupling": 1.64}}, {"transition": "(0/-1)", "from_the_vacuum_eV": {"HSE06": -4.58, "screened hybrid": -4.6, "r²SCAN+rVV10": -4.55, "rev-vdW-DF2": -4.73, "r²SCAN+rVV10 with spin–orbit coupling": -4.55}, "above_the_valence_band_eV": {"HSE06": 1.4, "screened hybrid": 1.7, "r²SCAN+rVV10": 1.06, "rev-vdW-DF2": 0.87, "r²SCAN+rVV10 with spin–orbit coupling": 1.05}, "below_the_conduction_band_eV": {"HSE06": 0.81, "screened hybrid": 1.1, "r²SCAN+rVV10": 0.55, "rev-vdW-DF2": 0.52, "r²SCAN+rVV10 with spin–orbit coupling": 0.55}}], "agreement_of_the_methods": "HSE06, r²SCAN+rVV10 and rev-vdW-DF2 agree on the sign of the formation energy from the elements, and span 0.87 eV, or 27% of the largest. HSE06, screened hybrid, r²SCAN+rVV10 and rev-vdW-DF2 agree on its charge at mid-gap. From the vacuum, the 4 functionals' (+1/0) levels span 0.17 eV, or 8% of HSE06's gap. From the vacuum, the 4 functionals' (0/-1) levels span 0.18 eV, or 8% of HSE06's gap.", "states": [{"charge": 1, "method": "HSE06", "net_spin_μB": 2, "structure": "One Co lies 0.26 Å outwards and 0.50 Å sideways from a site of Se, with 2 Se at 2.32 and 2.55 Å and 2 Pd at 2.52 and 2.56 Å. Around a taken site of Se, Pd–Se has closed from 3.60 to 3.16 Å. The sheet bends by 0.3 Å across the cell.", "largest_moments_μB": ["Co 2.11"], "Bader_charges_e": ["Co +0.58"], "one_electron_levels_in_the_gap_eV": {"HSE06": ["1.23: up, empty, 52% on Se, 41% on Pd, 7% on Co", "1.36: up, empty, 51% on Se, 40% on Pd, 9% on Co", "2.05: up, empty, 54% on Se, 40% on Pd, 6% on Co", "1.20: down, empty, 48% on Se, 40% on Pd, 11% on Co", "1.58: down, empty, 46% on Se, 37% on Pd, 17% on Co", "2.07: down, empty, 54% on Se, 40% on Pd, 6% on Co"], "r²SCAN+rVV10 with spin–orbit coupling": ["0.66: empty", "0.71: empty", "0.81: empty", "0.97: empty", "1.32: empty", "1.37: empty", "1.44: empty", "1.53: empty"]}, "charge_correction_eV": 0.67, "nearest_atoms": ["Co 0.00 0.00 0.86", "Se -1.22 1.51 -0.42", "Pd -1.09 -1.83 -0.49", "Se 1.14 -2.24 0.43", "Pd 1.92 1.19 -0.35", "Se 2.56 -1.07 -1.07", "Se 1.45 3.30 0.71", "Pd -3.67 0.96 0.01", "Pd -0.80 3.93 0.13"]}, {"charge": 0, "method": "HSE06", "net_spin_μB": 3, "structure": "One Co lies 0.60 Å inwards and 0.38 Å sideways from a site of Se, with 1 Se at 2.30 Å and 2 Pd at 2.47 and 2.50 Å. The sheet bends by 0.4 Å across the cell.", "largest_moments_μB": ["Co 2.65", "Se 0.15", "Pd 0.07"], "Bader_charges_e": ["Co +0.63"], "one_electron_levels_in_the_gap_eV": {"HSE06": ["0.13: up, filled, 61% on Se, 27% on Pd, 13% on Co", "1.40: up, empty, 48% on Se, 44% on Pd, 8% on Co", "1.53: down, empty, 46% on Se, 43% on Pd, 12% on Co", "2.02: down, empty, 44% on Co, 34% on Se, 22% on Pd", "2.16: down, empty, 48% on Se, 36% on Pd, 16% on Co"], "r²SCAN+rVV10 with spin–orbit coupling": ["0.12: filled", "0.96: empty", "1.01: empty", "1.15: empty", "1.26: empty", "1.37: empty"]}, "nearest_atoms": ["Co 0.00 0.00 -0.16", "Se -1.25 1.31 -1.57", "Pd -0.29 -2.48 -0.23", "Pd 2.44 0.32 -0.30", "Se 1.70 2.50 0.44", "Se -2.52 -1.80 -0.97", "Pd -3.21 0.45 -0.34", "Se 1.88 -3.17 0.61", "Pd -0.45 3.34 -0.42", "Se 3.13 -1.91 -0.95"], "next_states_found": [{"higher_by_eV": {"HSE06": 0.14}, "net_spin_μB": 1, "structure": "One Co lies 0.10 Å inwards and 0.36 Å sideways from a site of Se, with 2 Se at 2.30 and 2.66 Å and 2 Pd at 2.48 and 2.51 Å. The sheet bends by 0.4 Å across the cell. Its moments are opposed (a broken-symmetry state), so this isn't a true gap between multiplets."}]}, {"charge": -1, "method": "HSE06", "net_spin_μB": 2, "structure": "One Co lies 0.74 Å inwards and 0.32 Å sideways from a site of Se, with 1 Se at 2.33 Å and 2 Pd at 2.49 Å. The sheet bends by 0.5 Å across the cell.", "largest_moments_μB": ["Co 2.48", "Pd -0.15", "Pd -0.12", "Se -0.09", "Se -0.09", "Se 0.06"], "Bader_charges_e": ["Co +0.63"], "one_electron_levels_in_the_gap_eV": {"HSE06": ["0.01: up, filled, 68% on Se, 31% on Pd", "0.09: up, filled, 69% on Se, 31% on Pd", "0.56: up, filled, 55% on Se, 29% on Pd, 16% on Co", "1.83: up, empty, 47% on Pd, 45% on Se, 8% on Co", "0.27: down, filled, 59% on Se, 30% on Pd, 11% on Co", "0.45: down, filled, 45% on Se, 31% on Pd, 24% on Co"], "r²SCAN+rVV10 with spin–orbit coupling": ["0.04 (×2): filled", "0.07 (×2): filled", "0.20: filled", "0.27: filled", "0.35: filled", "0.46: filled", "1.32: empty", "1.57: empty"]}, "charge_correction_eV": 0.66, "nearest_atoms": ["Co 0.00 0.00 -0.40", "Se -1.34 1.39 -1.71", "Pd 2.46 0.39 -0.46", "Pd -0.35 -2.47 -0.34", "Se 1.63 2.51 0.30", "Se -2.54 -1.73 -1.10", "Se 1.82 -3.10 0.53", "Pd -3.25 0.51 -0.45", "Pd -0.51 3.39 -0.53", "Se 3.09 -1.87 -1.03"], "next_states_found": [{"higher_by_eV": {"HSE06": 0.16}, "net_spin_μB": 4, "structure": "One Co lies 0.69 Å inwards and 0.12 Å sideways from a site of Se, with 1 Se at 2.33 Å and 2 Pd at 2.46 Å. The sheet bends by 0.4 Å across the cell."}]}], "lowest_neutral_shapes_of_the_search": [{"method": "r²SCAN+rVV10, roughly, in the small cell", "above_the_lowest_eV": 0.0, "net_spin_μB": 3, "structure": "One Co lies 0.60 Å inwards and 0.31 Å sideways from a site of Se, with 1 Se at 2.28 Å and 2 Pd at 2.42 and 2.44 Å. The sheet bends by 0.3 Å across the cell."}, {"method": "r²SCAN+rVV10, roughly, in the small cell", "above_the_lowest_eV": 0.09, "net_spin_μB": 3, "structure": "One Co lies 1.29 Å inwards and 0.05 Å sideways from a site of Se, with 1 Se at 2.26 Å and 2 Pd at 2.39 and 2.41 Å. The sheet bends by 0.3 Å across the cell."}, {"method": "r²SCAN+rVV10, roughly, in the small cell", "above_the_lowest_eV": 0.32, "net_spin_μB": 1, "structure": "One Co lies 1.67 Å inwards and 0.50 Å sideways from a site of Se, with 2 Se at 2.25 and 2.54 Å and 2 Pd at 2.40 and 2.47 Å. The sheet bends by 0.2 Å across the cell."}], "run_times": ["r²SCAN+rVV10 single point in our DFT code (48 atoms): 26 s on 4 vCPUs (AMD EPYC).", "r²SCAN+rVV10 rough relaxations of the search, up to eight in turn, in our DFT code, 24 runs (48 atoms): 269 to 6,404 s each on 4 vCPUs (AMD EPYC 9755).", "relaxations with a learned potential, and not DFT (48 atoms): 8 s on one shared H100.", "r²SCAN+rVV10 single point in our DFT code, 6 runs (72 atoms): 35 to 302 s each on 16 vCPUs (AMD EPYC, AMD EPYC 9755).", "r²SCAN+rVV10 relaxation in our DFT code, 14 runs (72 atoms): 351 to 913 s each on 16 vCPUs (AMD EPYC 9755).", "HSE06 single point in our DFT code (72 atoms): 16 s on one H200.", "HSE06 relaxation in our DFT code, 18 runs (72 atoms): 24 to 69 s each on one H100.", "HSE06 search for a lower electronic state in our DFT code, 4 runs (72 atoms): 54 to 65 s each on one H100.", "r²SCAN+rVV10 search for a lower electronic state in our DFT code, 5 runs (72 atoms): 711 to 843 s each on 16 vCPUs (AMD EPYC 9755).", "screened hybrid single point in our DFT code (72 atoms): 30 s on one H200.", "screened hybrid single point with a search for a lower electronic state in our DFT code, 4 runs (72 atoms): 136 to 188 s each on one H100.", "rev-vdW-DF2 single point in our DFT code (72 atoms): 23 s on 16 vCPUs (AMD EPYC).", "rev-vdW-DF2 relaxation with a search for a lower electronic state in our DFT code, 4 runs (72 atoms): 300 to 448 s each on 16 vCPUs (AMD EPYC 9755).", "r²SCAN+rVV10 spin–orbit single point in our DFT code (72 atoms): 17 s on one H100.", "r²SCAN+rVV10 spin–orbit single point with a search for a lower electronic state in our DFT code, 4 runs (72 atoms): 42 to 81 s each on one H100."]}